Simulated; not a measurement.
{"formula": "C2H10Ga2Ge4N2O12", "space_group": "P-1", "property": "surface energy and band edges", "of": {"face": "(1 -2 0)", "termination": "2 O, with 2 H at 0.97 Å beneath it as cut"}, "method": {"name": "r²SCAN+rVV10 on a slab, with HSE06 for the band edges that are marked so", "program": "dft", "known_error": "In our tests on ten faces, ionisation energies were on average 0.4 eV off in HSE06 and 0.8 in r²SCAN, and up to 1.1 and 1.7 too low (MgO), and seven faces' affinities 0.3 and 0.4 eV off on average, and up to 0.9 and 1.2; the surface energy is untested."}, "notes": ["The band edges are the crystal's own, and leave out the face's states in the gap.", "The cut isn't flat, but goes round some atoms.", "The cut breaks 4.2 Ga–O (1.83 to 1.85 Å) bonds per nm², besides 4.2 H···O (1.78 to 2.18 Å) hydrogen bonds, for the two new faces together.", "The slab is bare and stoichiometric. A learned potential (PET-OMat) chose its cut and starting positions, from which r²SCAN+rVV10 relaxed it, with its middle held. A reconstruction may have been missed.", "The remaining notes are on the crystal's structure and ground state.", "The gap in r²SCAN+rVV10 is typically 20 to 30% too narrow, by our tests."], "caution": "Some of these results are doubtful; see the notes after them.", "values": {"surface_energy_J_per_m2": 0.75, "ionisation_energy_eV": 7.65, "electron_affinity_eV": 3.25, "ionisation_energy_hse06_eV": 8.49, "electron_affinity_hse06_eV": 2.81, "gap_at_face_eV": 3.79, "filled_surface_states_above_valence_top_eV": 0.61, "tensile_surface_stress_averaged_over_directions_N_per_m": 0.5, "outer_atoms_move_out_from_slab_middle_A": {"O": {"least": -0.8, "greatest": -0.29}}}, "structure": {"cell": {"a": 7.129, "b": 7.523, "c": 7.448, "alpha": 114.32, "beta": 99.63, "gamma": 108.61}, "sites": [["N", "2i", 0.122, 0.034, 0.261], ["H", "2i", 0.0212, 0.0855, 0.332], ["H", "2i", 0.0686, 0.8733, 0.2157], ["H", "2i", 0.1674, 0.2352, 0.1291], ["H", "2i", 0.2188, 0.0057, 0.0057], ["H", "2i", 0.2758, 0.1198, 0.3693], ["Ga", "2i", 0.418, 0.1861, 0.7612], ["Ge", "2i", 0.2149, 0.5302, 0.8151], ["Ge", "2i", 0.2515, 0.6795, 0.469], ["C", "2i", 0.1127, 0.0632, 0.0759], ["O", "2i", 0.0532, 0.5237, 0.2184], ["O", "2i", 0.2124, 0.9031, 0.6218], ["O", "2i", 0.2574, 0.3288, 0.846], ["O", "2i", 0.2433, 0.5102, 0.577], ["O", "2i", 0.3742, 0.7823, 0.0332], ["O", "2i", 0.4939, 0.76, 0.4368]], "relaxed_in": "r²SCAN+rVV10", "starting_structure": "a calculated one from the Materials Project", "slab": {"atoms": 192, "thickness_A": 20.5, "surface_cell": {"a": 7.45, "b": 12.85, "gamma": 98.8}}}, "ground_state": {"method": "r²SCAN+rVV10", "program": "dft", "energy_above_hull_meV_per_atom": 56, "magnetic_order": "none"}, "notes_on_the_results": {"notes": ["Relaxing forms new Ga–O bonds of 1.80 Å in place of severed ones.", "It moves O atoms by up to 1.7 Å, so the values are of a face that has rearranged, and may no longer end as it was cut."]}, "run_times": {"this_property": ["The learned potential PET-OMat, first guess at the structure, which DFT may not use (32 atoms): 16 s on 4 vCPUs (AMD EPYC).", "The learned potential PET-OMat, screening and relaxations of candidate slabs, 4 runs: from 6.8 min (at most 128 atoms, 1 face) to 28 min (at most 128 atoms, 14 faces) on 16 vCPUs (AMD EPYC), summing to 53 min.", "r²SCAN+rVV10 relaxation in a fixed cell, 6 runs (cell with vacuum): from 28 s (96 atoms, 4 k-points, 10 steps) to 95 s (192 atoms, 4 k-points, 10 steps) on 16 vCPUs (AMD EPYC), summing to 7.6 min.", "r²SCAN+rVV10 single point, 11 runs: from 5 s (32 atoms, 54 k-points) to 2.2 min (192 atoms, 6 k-points, cell with vacuum) on 16 vCPUs, summing to 5.7 min.", "r²SCAN+rVV10 single point with band energies, 4 runs: from 4 s (32 atoms, 3×3×3 k-mesh, bands at 1 k-point) to 4.8 min (192 atoms, 6 k-points, bands at 17 k-points, cell with vacuum) on 16 vCPUs, summing to 9.8 min.", "HSE06 single point with band energies (32 atoms, 3×3×3 k-mesh, bands at 1 k-point): 12 s on 16 vCPUs (AMD EPYC).", "HSE06 single point, 2 runs (cell with vacuum): 75 s (96 atoms, 4 k-points) and 3.0 min (128 atoms, 2 k-points) on 16 vCPUs.", "Together these used 22 vCPU-hours.", "These runs were for 3 cuts of its faces together."]}}